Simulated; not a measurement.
{"formula": "Sr3Mn2Cu2Sb4", "space_group": "P-3m1", "property": "band gap and magnetic moments under pressure", "method": {"name": "r²SCAN+rVV10, from cells of slightly less and more volume with the shape and atoms relaxed, at 0 K", "program": "dft", "known_error": "In our tests of r²SCAN on nine mostly stiff crystals without moments, the gap's dE/d ln V was on average 1.0 eV from the measured one and its dE/dP 7 meV per GPa, though a soft crystal's error per GPa can be many times that, and those tests say nothing of a magnet's slopes."}, "notes": ["The remaining notes are on the crystal's structure and ground state.", "r²SCAN+rVV10 can choose the wrong magnetic order, or give one to a crystal that really has none."], "caution": "Some of these results are doubtful; see the notes after them.", "values": {"gap_slope_with_pressure_meV_per_GPa": -36.4, "gap_slope_with_log_volume_eV": 1.85, "least_direct_gap_slope_with_log_volume_eV": 0.16, "log_moment_slope_with_log_volume": 0.19, "hydrostatic_bulk_modulus_GPa": 50.8}, "structure": {"cell": {"a": 4.517, "c": 16.543}, "sites": [["Sr", "1a", 0, 0, 0], ["Sr", "2c", 0, 0, 0.2651], ["Mn", "2d", "1/3", "2/3", 0.4464], ["Cu", "2d", "1/3", "2/3", 0.8662], ["Sb", "2d", "1/3", "2/3", 0.1325], ["Sb", "2d", "1/3", "2/3", 0.61]], "relaxed_in": "r²SCAN+rVV10", "starting_structure": "a calculated one from the Alexandria database"}, "ground_state": {"method": "r²SCAN+rVV10", "program": "dft", "energy_above_hull_meV_per_atom": 1, "band_gap_eV": 0.09, "band_gap_with_spin_orbit_eV": 0.0, "magnetic_order": "antiferromagnetic"}, "notes_on_the_results": {"notes": ["With 1% less and more volume (steps of 0.01 in ln V), and the shape and atoms relaxed, in the same magnetic order, the pressure changes by +0.52 and −0.50 GPa, which is a bulk modulus of 50.8 GPa. Each 1% of volume changes a by 0.28% and c by 0.45%.", "The r²SCAN+rVV10 gap changes by −19 meV when squeezed and by +18 meV when stretched, so dE/d ln V is 1.85 eV and dE/dP is −36.4 meV per GPa.", "The least direct gap changes by −2 meV when squeezed and by +1 meV when stretched, so its dE/d ln V is 0.16 eV and its dE/dP is −3.2 meV per GPa.", "The integral of the spin density's size, which is 0.86 μB per atom, changes by −0.20% when squeezed and by +0.19% when stretched, so d ln m/d ln V is 0.19.", "A slope of under 1 eV in the volume is within the method's error, so even its sign is unsure.", "Spin–orbit coupling closes the gap in r²SCAN+rVV10, so these values, which leave it out, may be far off.", "The remaining notes are on the crystal's structure and ground state.", "Calculated moments can open a gap as narrow as this crystal's in one that is really a metal, as r²SCAN's do in TaSe₂, though a real gap may also be wider."]}, "run_times": {"this_property": ["r²SCAN+rVV10 relaxation in a fixed cell, 5 runs (22 atoms, 225 k-points, spin-polarised): from 56 s (1 step) to 2.4 min (4 steps) on 16 vCPUs (Intel Xeon), summing to 7.6 min.", "r²SCAN+rVV10 single point with band energies, 3 runs (22 atoms, 225 k-points, spin-polarised): from 89 s (bands at 39 k-points) to 1.7 min (bands at 61 k-points) on 16 vCPUs (Intel Xeon), summing to 4.7 min.", "Together these used 3.3 vCPU-hours."]}}